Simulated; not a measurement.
{"formula": "Hg2SnSiAs4", "space_group": "I-4", "property": "Seebeck coefficient against doping and temperature", "of": {"carriers": "electrons"}, "method": {"name": "Boltzmann equation at a constant relaxation time, on r²SCAN's bands with spin–orbit coupling and without rVV10", "program": "The DFT code and BoltzTraP2 26.3.1", "known_error": "In our tests on six undoped semimetals at 300 K, it had the wrong sign in four, and missed the measured coefficients by 9 to 177 μV/K. In later tests with the DFT code on ScAs and WSi₂, whose bands overlap by over 1 eV, it had the right signs, and missed their small coefficients by up to 7 μV/K. In our tests on 18 doped crystals with gaps under 1 eV in r²SCAN, it missed 76 measured coefficients by 24 μV/K in the median, and nine in ten by under 100."}, "notes": ["BoltzTraP2 interpolated the bands from 310 k-points that symmetry leaves distinct, and misses further points near the edges by about 2 meV.", "The undoped values hang on the gap, and the coefficient above all on the assumption that electrons and holes have the same relaxation time.", "Each mass is that of one parabolic band with as many electrons and the same conductivity or Seebeck coefficient. Those are of the electrons alone, and count the undoped crystal's own among them.", "The values without an axis are for grains of all orientations side by side.", "While one sign of carrier conducts, the coefficient depends on how the relaxation time changes with energy, and not on its length. The second set of values has scattering in proportion to the density of states, which in doped crystals missed measurements by more, nearly always falling short, and sometimes had the wrong sign.", "Doping only moves the Fermi level in the static crystal's bands, which is crude at 10²¹ per cm³. Phonon drag and polarons are left out, and whether the crystal can be so doped or so heated isn't calculated."], "caution": "Some of these results are doubtful; see the notes after them.", "structure": {"cell": {"a": 5.995, "c": 11.52}, "sites": [["Hg", "2a", 0, 0, 0], ["Hg", "2c", 0, 0.5, 0.25], ["Sn", "2b", 0, 0, 0.5], ["Si", "2d", 0, 0.5, 0.75], ["As", "8g", 0.2289, 0.2697, 0.6332]], "relaxed_in": "r²SCAN+rVV10", "starting_structure": "a calculated one from the Open Quantum Materials Database"}, "values": {"net_doping_per_cm3": [1e+18, 1e+19, 1e+20, 1e+21], "seebeck_coefficient_microvolt_per_K": {"300 K": [-78, -39, null, null], "600 K": [-53, -72, null, null], "900 K": [-43, -74, null, null]}, "seebeck_coefficient_with_scattering_by_density_of_states_microvolt_per_K": {"300 K": [-72, -5, null, null], "600 K": [-57, -19, null, null], "900 K": [-45, -27, null, null]}, "seebeck_coefficient_by_axis_microvolt_per_K": {"a": {"300 K": [-83, -41, null, null], "600 K": [-57, -76, null, null], "900 K": [-48, -79, null, null]}, "c": {"300 K": [-71, -36, null, null], "600 K": [-46, -66, null, null], "900 K": [-32, -65, null, null]}}, "conductivity_over_relaxation_time_1e18_per_ohm_m_s": {"300 K": [0.77, 3.3, null, null], "600 K": [1.8, 3.2, null, null], "900 K": [3.2, 3.9, null, null]}, "conductivity_over_relaxation_time_by_axis_1e18_per_ohm_m_s": {"a": {"300 K": [0.68, 3.2, null, null], "600 K": [1.7, 3.1, null, null], "900 K": [3.1, 3.8, null, null]}, "c": {"300 K": [0.96, 3.4, null, null], "600 K": [2.0, 3.4, null, null], "900 K": [3.4, 4.0, null, null]}}, "undoped_seebeck_coefficient_microvolt_per_K": {"300 K": -57, "600 K": -43, "900 K": -38}, "undoped_seebeck_coefficient_with_scattering_by_density_of_states_microvolt_per_K": {"300 K": -94, "600 K": -62, "900 K": -47}, "undoped_seebeck_coefficient_by_axis_microvolt_per_K": {"a": {"300 K": -56, "600 K": -47, "900 K": -43}, "c": {"300 K": -58, "600 K": -37, "900 K": -27}}, "undoped_conductivity_over_relaxation_time_1e18_per_ohm_m_s": {"300 K": 0.62, "600 K": 1.7, "900 K": 3.1}, "undoped_conductivity_over_relaxation_time_by_axis_1e18_per_ohm_m_s": {"a": {"300 K": 0.54, "600 K": 1.6, "900 K": 3.0}, "c": {"300 K": 0.78, "600 K": 1.9, "900 K": 3.3}}, "undoped_carriers_of_each_sign_per_cm3": {"300 K": 1.1e+18, "600 K": 3.9e+18, "900 K": 9.1e+18}, "fermi_level_above_the_conduction_band_bottom_eV": {"300 K": [0.06, 0.24, null, null], "600 K": [0.12, 0.23, null, null], "900 K": [0.18, 0.24, null, null]}, "conductivity_mass_in_electron_masses": {"300 K": [0.06, 0.086, null, null], "600 K": [0.076, 0.092, null, null], "900 K": [0.098, 0.11, null, null]}, "seebeck_mass_in_electron_masses": {"300 K": [0.054, 0.061, null, null], "600 K": [0.058, 0.065, null, null], "900 K": [0.071, 0.077, null, null]}, "highest_power_factor_over_relaxation_time_1e10_W_per_m_K2_s": {"300 K": 0.64, "600 K": 2.1, "900 K": 7.6}, "doping_at_that_power_factor_per_cm3": {"300 K": 3e+18, "600 K": 5e+19, "900 K": 6e+19}, "seebeck_coefficient_at_that_power_factor_microvolt_per_K": {"300 K": -73, "600 K": -49, "900 K": -88}, "gap_of_these_bands_eV": 0.01}, "ground_state": {"method": "r²SCAN+rVV10", "program": "dft", "energy_above_hull_meV_per_atom": 31, "magnetic_order": "none"}, "notes_on_the_results": {"notes": ["The undoped crystal's own electrons and holes change the coefficient by 10 μV/K or more up to 10¹⁸ per cm³ at 300 K, up to 10¹⁸ at 600 K and up to 10¹⁹ at 900 K, and the second set's often at heavier doping and lower temperature too. Those values hang on the gap, and on giving electrons and holes the same relaxation time. r²SCAN usually makes a gap too narrow.", "The bands have a gap of 0.01 eV, against a gap or overlap of under 0.05 eV without spin–orbit coupling. A narrow gap or an overlap can change much with the method, and these results with it.", "Within 0.3 eV of their bottom, the conduction bands have minima at Γ (one valley).", "If the real crystal has a gap, even HSE06 may leave it too narrow or closed, since the structure was relaxed without one, which can move the bonds that set it.", "A null Seebeck coefficient at one doping is where the Fermi level would lie over 0.5 eV beyond the gap, which wasn't calculated.", "The highest power factor is sought among the dopings of 10¹⁷ to 10²¹ per cm³ that give the coefficient the carriers' own sign, and leave the Fermi level within 0.5 eV of the gap. At 600 and 900 K it is still rising at one of those limits. At 300, 600 and 900 K its coefficient is under 100 μV/K in size, so the carriers' own conduction of heat would leave a poor thermoelectric.", "The remaining notes are on the crystal's structure and ground state.", "The ground state's bands, in r²SCAN+rVV10, touch or overlap only slightly, and that functional can close a real gap."]}, "run_times": {"this_property": ["r²SCAN single point (8 atoms, 4×4×4 k-mesh): 13 s on 4 vCPUs (Intel Xeon Platinum 8488C).", "r²SCAN single point (8 atoms, 200 k-points): 16 s on 4 vCPUs (AMD EPYC).", "r²SCAN single point with band energies, 4 runs (8 atoms, 128 k-points): from 16 s (bands at 18 k-points) to 37 s (bands at 97 k-points) on 4 vCPUs (AMD EPYC), summing to 94 s.", "r²SCAN single point with band energies (8 atoms, 128 k-points, bands at 543 k-points): 25 s on 16 vCPUs (AMD EPYC).", "r²SCAN+SOC single point with band energies, 4 runs (8 atoms, 5×5×5 k-mesh): from 14 s (bands at 21 k-points) to 52 s (bands at 180 k-points) on 16 vCPUs (AMD EPYC), summing to 2.0 min.", "BoltzTraP2, band interpolation and Boltzmann transport (8 atoms, 10 bands, 310 irreducible k-points): 12 s on 4 vCPUs (Intel Xeon).", "BoltzTraP2, band interpolation and search for valleys (8 atoms, 10 bands, 310 irreducible k-points): 12 s on 4 vCPUs (Intel Xeon).", "Together these used 48 vCPU-minutes."]}}